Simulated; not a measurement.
{"formula": "Rb4Br3F", "space_group": "P2/c", "property": "effective masses", "method": {"name": "r²SCAN+rVV10 without spin–orbit coupling or phonons, as the bare bands' conductivity masses, averaged over each edge's carriers at 300 K", "program": "The DFT code and BoltzTraP2 26.3.1", "known_error": "We have no test on bands as narrow as its holes', whose masses depend strongly on the functional, and whose real carriers often hop as small polarons, while in our tests the electrons' masses of 12 semiconductors were 8% off HSE06's."}, "notes": ["A carrier's mass is the harmonic mean over directions.", "The distance to the next band is the least at one k-point, among the states within 0.1 eV of the edge.", "A density-of-states mass gives the effective density of states at 300 K, and can lie under the conductivity mass where a band isn't parabolic.", "The remaining notes are on the crystal's structure and ground state.", "The gap of a halide in r²SCAN+rVV10 is typically 25 to 35% too narrow, by our tests."], "values": {"electron_mass_mₑ": 0.41, "electron_masses_by_direction_mₑ": {"normal to the bc plane": 0.4, "along b": 0.41, "along c": 0.41}, "electron_density_of_states_mass_mₑ": 0.4, "effective_density_of_conduction_states_at_300_K_per_cm3": 6.4e+18, "conduction_bottom_at": "Γ", "distance_to_the_next_conduction_band_eV": 1.19, "hole_mass_mₑ": 5.2, "hole_masses_by_direction_mₑ": {"at 9° from c": 2.3, "at 9° from the normal to the bc plane": 11, "along b": 20}, "hole_density_of_states_mass_mₑ": 4.6, "effective_density_of_valence_states_at_300_K_per_cm3": 2.5e+20, "valence_top_at": "Γ", "distance_to_the_next_valence_band_eV": 0.02}, "structure": {"cell": {"a": 8.089, "b": 9.334, "c": 7.951, "beta": 109.77}, "sites": [["Rb", "4g", 0.2655, 0.1481, 0.023], ["Rb", "4g", 0.2911, 0.3937, 0.4912], ["Br", "2e", 0, 0.1259, 0.25], ["Br", "2e", 0, 0.6207, 0.25], ["Br", "2f", 0.5, 0.8734, 0.25], ["F", "2f", 0.5, 0.3899, 0.25]], "relaxed_in": "r²SCAN+rVV10", "starting_structure": "a calculated one from the Alexandria database"}, "ground_state": {"method": "r²SCAN+rVV10", "program": "dft", "energy_above_hull_meV_per_atom": 60, "magnetic_order": "none"}, "run_times": {"this_property": ["r²SCAN+rVV10 single point with band energies, 5 runs (16 atoms, 16 k-points): from 15 s (bands at 40 k-points) to 51 s (bands at 320 k-points) on 16 vCPUs (Intel Xeon), summing to 2.6 min.", "BoltzTraP2, band interpolation and Boltzmann transport (16 atoms, 10 bands, 342 irreducible k-points): 4 s on 4 vCPUs (AMD EPYC).", "Together these used 43 vCPU-minutes."]}}